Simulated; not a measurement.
{"formula": "Cs2YbCl4", "space_group": "I4/mmm", "property": "lattice thermal conductivity", "of": {"temperature_K": 300}, "method": {"name": "the phonons' Boltzmann equation with three-phonon, four-phonon and isotope scattering, and wave-like tunnelling between branches, on forces from r²SCAN+rVV10", "program": "The DFT code, phono3py 4.13 and FourPhonon 1.3, with our own scripts for the force constants", "known_error": "In our tests near 300 K, some in PBEsol, crystals that were too anharmonic for this method or had imaginary modes came out at 0.3 to 4 times the measured value."}, "notes": ["The crystal is taken as perfectly ordered, and any mixing of its elements on one kind of site, as in a solid solution, would usually lower the conductivity, and greatly if their masses differ widely.", "An element's sites are numbered in the order in which the structure lists them.", "Wavevectors q are in the reciprocal axes of the conventional cell.", "The values leave out spin–orbit coupling.", "The remaining notes are on the crystal's structure and ground state.", "r²SCAN binds trivalent Yb too weakly, by about 0.6 eV for each Yb atom beyond its usual error, and divalent YbCl₂ by 0.4, in our tests against measurement.", "r²SCAN puts ytterbium's filled 4f states too high, so the real gap may be much wider than r²SCAN's.", "The ground state's two gaps alone don't show whether spin–orbit coupling has inverted the bands.", "With spin–orbit coupling a gap in r²SCAN+rVV10 is usually too narrow, unless the bands are inverted, so it needn't be nearer the real one than the gap without."], "caution": "Some of these results are doubtful; see the notes after them.", "structure": {"cell": {"a": 5.325, "c": 17.134}, "sites": [["Cs", "4e", 0, 0, 0.3571], ["Yb", "2a", 0, 0, 0], ["Cl", "4c", 0, 0.5, 0], ["Cl", "4e", 0, 0, 0.1585]], "relaxed_in": "r²SCAN+rVV10", "starting_structure": "a calculated one from the Materials Project"}, "values": {"conductivity_W_per_m_K": null}, "ground_state": {"method": "r²SCAN+rVV10", "program": "dft", "energy_above_hull_meV_per_atom": 6, "magnetic_order": "none"}, "notes_on_the_results": {"notes": ["The conductivity isn't settled, since at 300 K the calculated widths of its phonons are on average 15.4% of their frequencies, counting none as over 100%, and we trust this perturbation theory only up to 8%. Without four-phonon scattering, whose calculated rates are unsure once they are so high, the mean width would be 8.8%. The fitted force constants give no imaginary phonon.", "The solution itself came to 0.46 W/(m K), as a mean over directions. That and the figures below may be far off, and count as no values. In our tests, crystals that were too anharmonic mostly came out at 0.4 to 0.9 times their measured conductivities, but CuI at 4 times. The force constants were fitted to the forces in 98 randomly displaced supercells, with Born charges found by perturbation theory with r²SCAN.", "By direction, the solution came to 0.50 W/(m K) in the plane of a and b, and 0.39 along c.", "The heat capacity is 1.16 MJ/(m³ K). In displacements as large as classical thermal motion's, the cubic forces are 28% of the harmonic ones. The strongest bonds set that figure, which says little of a loosely held atom. Over all the modes, most of which carry little heat, the phonons' widths are on average 15.4% of their frequencies, and would be 8.8% without four-phonon scattering. Four-phonon collisions make 23% of the scattering of those that carry the heat.", "Half of the heat is carried by phonons below 23 cm⁻¹, and nine tenths below 105, in a spectrum that reaches 287 and whose widest gap runs from 135 to 192. Half is carried by free paths of over 7.5 nm, in modes that hold 0.93% of the heat capacity. Half is carried by phonons that are faster than 1.9 km/s, and half by those that live longer than 3.7 ps. These medians follow whichever modes still carry the heat, so more scattering can raise them.", "By frequency, in steps of 20 cm⁻¹ from zero, the shares of the heat are 39, 28, 9, 5, 6 and 9%, with 4% above 120. By branch, counted from the lowest at each wavevector, the first 6 carry 24, 25, 19, 1, 2 and 3%, and the other 15 together 26%.", "These are the 8 modes with the largest shares of the heat on this mesh of 1,690 wavevectors, each with its number of equivalent wavevectors, its frequency, speed and lifetime, and their joint share: branch 3 at q = (1/13, 0, 1/5), ×8, 18 cm⁻¹, 3.0 km/s, 13 ps, 4.4%; branch 2 at q = (1/13, 0, 1/5), ×8, 13 cm⁻¹, 2.5 km/s, 16 ps, 3.6%; branch 3 at q = (1/13, 0, 0), ×4, 17 cm⁻¹, 3.3 km/s, 12 ps, 3.1%; branch 1 at q = (1/13, 0, 0), ×4, 5 cm⁻¹, 1.1 km/s, 81 ps, 2.2%; branch 3 at q = (0, 0, 1/5), ×2, 13 cm⁻¹, 3.3 km/s, 22 ps, 2.1%; branch 1 at q = (1/13, 1/13, 1/5), ×8, 13 cm⁻¹, 2.4 km/s, 9.7 ps, 1.8%; branch 2 at q = (1/13, 0, 2/5), ×8, 18 cm⁻¹, 2.5 km/s, 8.6 ps, 1.7%; branch 1 at q = (0, 0, 1/5), ×2, 4 cm⁻¹, 0.94 km/s, 210 ps, 1.6%. The modes nearest Γ also stand for the longer waves that the mesh misses, so their shares, and those of the lowest frequencies, depend on the mesh. The four-phonon rates are sampled at random, so the lifetime and share of a mode that is scattered mostly that way can be far off.", "It would be 31% higher without four-phonon scattering, 1% higher with one isotope of each element, and the same by relaxation times, which treat every collision as resisting the flow. Tunnelling between modes gives 26% of it, or 0.12 W/(m K), which is left out of the shares of the heat above. Our own correction for the longest sound waves, which phono3py's mesh samples poorly, gives 8% of the conductivity. In grains of 100 nm, whose walls scatter every phonon, it is 0.41 W/(m K), or 89% as much. That includes 0.12 W/(m K) of tunnelling, which was calculated again with the walls' scattering added to the modes' widths. Of the heat in those grains, tunnelling aside, half is carried below 26 cm⁻¹ and nine tenths below 105, and the lowest three branches carry 63%. With tunnelling, the conductivity within such a grain is 0.45 W/(m K) along a, 0.45 along b and 0.32 along c. Tunnelling isn't calculated again for the mean values without four-phonon scattering and with one isotope of each element, but is held at 0.12 W/(m K).", "By the fitted force constants, the lowest optical mode at Γ is 42 cm⁻¹, moving the atoms mostly perpendicular to c, with 98% of its kinetic energy on Cs; and the lowest mode of the waves that double the cell, at the zone-boundary point q = (0, 0, 1), is 12 cm⁻¹, moving the atoms mostly perpendicular to c, with 43% of its kinetic energy on Cs, 32% on Yb and 24% on Cl (13% on Cl1 and 11% on Cl2). Under 40 cm⁻¹ the fit can be off by tens of cm⁻¹, and can hide a weak instability. A mode can be low because its atoms are heavy, so these shares needn't show which atom is held most loosely.", "At 300 K its phonons are strongly damped. Heat then also shifts their frequencies, which is left out, and can change the value by a third or more.", "A separate calculation of its harmonic spectrum, by frozen waves, found no imaginary mode at its own wavevectors."]}, "run_times": {"this_property": ["Drawing of randomly displaced supercells: 1 s on 4 vCPUs (AMD EPYC).", "r²SCAN+rVV10 single point, 78 runs: from 9 s (35 atoms, 6 k-points) to 18 s (35 atoms, 12 k-points) on 16 vCPUs (AMD EPYC), summing to 17 min.", "r²SCAN+rVV10 single point, 24 runs: from 14 s (21 atoms, 6 k-points) to 30 s (21 atoms, 12 k-points) on 4 vCPUs (AMD EPYC), summing to 9.2 min.", "r²SCAN DFPT permittivity and Born charges with their ground state (7 atoms, 147 k-points, 256-point k-mesh for the field's response in a reduced basis, 576-point k-mesh for the sum of the electric susceptibility): 2.6 min on 16 vCPUs (AMD EPYC).", "phono3py and FourPhonon, phonon Boltzmann transport with three-phonon scattering and randomly sampled four-phonon processes, after a fit of force constants to given forces (7 atoms, 1,690 three-phonon q-points): 5.1 min on 16 vCPUs (AMD EPYC).", "Together these used 7.1 vCPU-hours."]}}